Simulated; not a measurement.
{"material": "amorphous In₅₁Sn₃₃Hf₁₆ oxide", "family": "amorphous oxide semiconductors", "design": {"base": "In", "second": "Hf", "second_percent": 16, "third": "Sn", "third_percent": 33, "fourth": null, "fourth_percent": 0}, "nominal_atomic_percent": {"Hf": 5.83, "In": 18.58, "O": 63.57, "Sn": 12.02}, "method": "One cell of this glass, which learned potentials quenched from the melt and DFT then relaxed. One cell's values scatter about the glass's. Springs kept the hot anions from pairing. So fast a quench leaves more disorder than a real glass has, and the composition may really crystallise or unmix. VASP then calculated the cells in r²SCAN+rVV10 at one k-point, without spin. A cell counts as relaxed if no force is over 0.15 eV/Å. A learned potential proposes how the ions follow a strain or a field, and directions in which it slides are pinned. That can leave one cell's modulus a fifth too high. The moduli are Voigt's averages, an upper bound. Neighbours are counted within 1.32 times the cation's usual distance to its three nearest anions, and their means are over the cations. The mean bond length averages each kind of bond's median. The formation energy is from the elements' crystals and molecules, whose runs had their own cutoff and k-meshes, with no correction. The electrons' responses are plain r²SCAN's. ε∞ is from our DFT code, by perturbation theory on a 3×3×3 mesh, with the cells as VASP had relaxed them. The ions' part of κ is VASP's, with Born charges from a finite field at one k-point. The spectrum is VASP's, of independent electrons on a 3×3×3 mesh, with the empty bands raised by HSE06's shift. Tauc's line is fitted where α is 30,000 to 200,000 per cm, and no gap is given where it ends well below the cells' lowest transitions. The index is at 633 nm, from our DFT code's ε∞, with that spectrum's dispersion.", "check_against_measurements": {"summary": "Against measurements on dense films and bulk glasses of oxides and oxynitrides, this method's mean error, and its root-mean-square error in a change, were: density 1% low and 5% (45 cases); Young's modulus 18% low and 21% (29 cases); index 1% high and 3% (34 cases); dielectric constant κ 3% low and 37% (76 cases); Tauc gap 13% low and 23% (31 cases, and 1 with no value). Over amorphous materials of all sorts, they were 1% high and 2% for 50 bond lengths, and 1% high and 13% for 53 coordination numbers. No formation energy or thermal conductivity was compared. Those cases had ε∞ from VASP's finite field at one k-point, so the index and κ with our DFT code's ε∞ haven't been compared with measurements.", "properties": {"density": {"bar": "met", "least_change_taken_as_resolved": "12%"}, "Young's modulus": {"bar": "missed, with an error in a change of 21% (23% among films), against a bar of 11% and 64% for predicting no change", "least_change_taken_as_resolved": "26%"}, "refractive index": {"bar": "missed, with an error in a change of 4.1% among films, against a bar of 3.5% and 19% for predicting no change", "least_change_taken_as_resolved": "7%"}, "dielectric constant κ": {"bar": "missed, with an error in a change of 37% (45% among films), against a bar of 15% and 90% for predicting no change", "least_change_taken_as_resolved": "57%"}, "mean bond length": {"bar": "missed, with an error in a change of 2.7% among films, against a bar of 2% and 22% for predicting no change", "least_change_taken_as_resolved": "4%"}, "mean coordination number": {"bar": "missed, with an error in a change of 13% (15% among films), against a bar of 10% and 69% for predicting no change", "least_change_taken_as_resolved": "17%"}}}, "atoms_in_the_cell": {"Hf": 6, "In": 18, "O": 63, "Sn": 12}, "density_g_per_cm3": 7.166, "youngs_modulus_gpa": 121.748, "mean_coordination": 5.778, "mean_bond_length_angstrom": 2.111, "formation_energy_ev_per_atom": -2.128, "static_dielectric_constant": 15.432, "refractive_index": 2.12, "bulk_modulus_gpa": 120.743, "shear_modulus_gpa": 45.703, "electronic_dielectric_constant": 4.301, "hse06_gap_between_levels_at_gamma_ev": 2.493, "failures": [], "structure_from_the_learned_potential": {"cubic_cell_side_angstrom": 10.899, "positions_angstrom": {"Hf": [[1.762, 8.367, 3.642], [6.257, 2.726, 7.342], [5.433, 10.894, 9.192], [4.87, 2.468, 4.239], [9.547, 2.304, 5.721], [10.171, 5.557, 3.921]], "In": [[4.087, 10.539, 5.883], [1.892, 2.796, 5.812], [3.122, 6.501, 0.251], [10.791, 8.805, 9.731], [3.222, 8.811, 8.56], [0.729, 3.672, 0.675], [8.817, 6.603, 7.822], [9.11, 8.332, 5.17], [1.044, 0.98, 8.81], [6.712, 2.893, 10.711], [5.208, 8.217, 3.177], [0.833, 10.169, 6.287], [1.307, 5.879, 7.852], [2.879, 5.498, 4.474], [0.04, 0.425, 3.38], [6.42, 7.851, 10.664], [8.84, 2.994, 2.416], [4.844, 6.227, 7.859]], "O": [[9.651, 10.425, 1.946], [2.017, 2.636, 8.005], [10.545, 10.277, 8.002], [2.173, 4.776, 6.276], [6.436, 1.317, 3.147], [0.998, 6.5, 4.206], [9.142, 10.262, 10.059], [8.335, 1.909, 0.735], [3.055, 7.137, 7.32], [7.618, 4.46, 0.937], [1.493, 10.131, 2.517], [1.938, 8.216, 10.124], [5.785, 1.034, 0.085], [7.974, 3.448, 6.279], [4.644, 7.283, 9.675], [4.863, 9.76, 7.577], [10.18, 4.916, 7.606], [10.226, 2.042, 7.568], [7.658, 6.98, 1.453], [6.695, 9.349, 1.502], [2.36, 4.863, 1.486], [8.414, 8.58, 7.1], [2.24, 7.817, 1.708], [0.874, 10.667, 10.66], [7.62, 3.457, 8.924], [2.454, 2.558, 10.886], [8.63, 0.273, 6.132], [4.752, 1.822, 8.53], [8.946, 1.473, 3.922], [10.821, 7.426, 8.167], [2.285, 10.559, 7.716], [5.498, 9.955, 4.414], [5.074, 6.749, 1.413], [8.978, 6.225, 5.541], [10.582, 3.738, 4.744], [5.287, 3.911, 2.647], [8.003, 4.58, 3.583], [6.756, 6.175, 7.06], [3.497, 1.546, 5.402], [10.671, 2.208, 10.072], [2.481, 9.499, 5.142], [6.301, 6.537, 3.998], [6.021, 1.403, 5.743], [6.823, 9.434, 9.352], [3.811, 10.17, 10.241], [10.856, 9.324, 4.619], [7.969, 9.385, 3.849], [3.004, 3.547, 3.883], [4.0, 1.558, 2.403], [0.542, 1.201, 5.298], [7.103, 0.945, 8.278], [7.97, 6.57, 9.742], [10.335, 4.766, 10.275], [4.91, 4.2, 8.031], [3.536, 7.35, 4.066], [10.148, 4.833, 1.975], [9.572, 7.392, 3.233], [5.541, 3.951, 5.478], [10.822, 2.016, 1.876], [9.931, 7.827, 0.528], [2.494, 5.172, 9.495], [4.804, 3.812, 10.808], [4.107, 9.652, 2.004]], "Sn": [[7.145, 5.202, 5.363], [8.668, 8.714, 2.005], [3.476, 3.356, 9.216], [3.648, 3.316, 1.538], [6.453, 5.481, 2.27], [5.457, 0.176, 1.81], [9.105, 5.947, 0.413], [9.932, 0.733, 0.386], [7.262, 0.188, 4.631], [9.628, 3.475, 8.821], [2.423, 9.647, 0.768], [8.431, 10.332, 8.101]]}}, "structure_relaxed_by_dft": {"cubic_cell_side_angstrom": 10.888, "positions_angstrom": {"Hf": [[1.749, 8.342, 3.651], [6.252, 2.736, 7.34], [5.407, 0.008, 9.182], [4.877, 2.465, 4.225], [9.539, 2.286, 5.729], [10.166, 5.545, 3.906]], "In": [[4.081, 10.533, 5.88], [1.89, 2.78, 5.817], [3.12, 6.486, 0.258], [10.78, 8.798, 9.709], [3.214, 8.793, 8.55], [0.726, 3.687, 0.667], [8.816, 6.598, 7.803], [9.1, 8.324, 5.16], [1.041, 0.984, 8.827], [6.705, 2.9, 10.701], [5.203, 8.207, 3.19], [0.831, 10.143, 6.302], [1.308, 5.859, 7.843], [2.9, 5.478, 4.483], [0.058, 0.429, 3.384], [6.413, 7.855, 10.636], [8.835, 2.983, 2.428], [4.844, 6.222, 7.839]], "O": [[9.67, 10.405, 1.952], [1.99, 2.643, 8.014], [10.529, 10.269, 8.006], [2.191, 4.754, 6.278], [6.442, 1.326, 3.13], [1.006, 6.472, 4.23], [9.123, 10.267, 10.058], [8.309, 1.896, 0.752], [3.046, 7.119, 7.307], [7.608, 4.472, 0.913], [1.523, 10.131, 2.537], [1.926, 8.194, 10.116], [5.761, 1.044, 0.077], [7.963, 3.441, 6.256], [4.637, 7.273, 9.66], [4.862, 9.735, 7.567], [10.182, 4.903, 7.576], [10.193, 2.025, 7.584], [7.649, 6.98, 1.46], [6.713, 9.363, 1.471], [2.353, 4.86, 1.488], [8.398, 8.574, 7.088], [2.207, 7.795, 1.713], [0.869, 10.662, 10.666], [7.609, 3.47, 8.905], [2.441, 2.537, 10.885], [8.611, 0.274, 6.138], [4.722, 1.815, 8.495], [8.939, 1.456, 3.928], [10.818, 7.422, 8.132], [2.284, 10.554, 7.734], [5.49, 9.964, 4.396], [5.06, 6.735, 1.417], [8.973, 6.214, 5.524], [10.559, 3.714, 4.713], [5.3, 3.894, 2.63], [8.006, 4.59, 3.564], [6.758, 6.157, 7.054], [3.504, 1.557, 5.406], [10.642, 2.225, 10.079], [2.477, 9.477, 5.153], [6.285, 6.524, 3.999], [6.027, 1.416, 5.727], [6.816, 9.443, 9.332], [3.796, 10.16, 10.235], [10.849, 9.315, 4.616], [7.955, 9.373, 3.838], [3.017, 3.533, 3.846], [4.006, 1.543, 2.402], [0.538, 1.188, 5.32], [7.084, 0.965, 8.279], [7.962, 6.576, 9.722], [10.332, 4.791, 10.242], [4.906, 4.195, 8.038], [3.531, 7.34, 4.063], [10.141, 4.84, 1.956], [9.594, 7.395, 3.219], [5.522, 3.966, 5.465], [10.814, 2.023, 1.886], [9.916, 7.827, 0.511], [2.48, 5.159, 9.497], [4.787, 3.8, 10.803], [4.12, 9.614, 1.973]], "Sn": [[7.142, 5.196, 5.35], [8.664, 8.71, 1.996], [3.464, 3.349, 9.212], [3.636, 3.305, 1.547], [6.447, 5.477, 2.26], [5.455, 0.169, 1.801], [9.093, 5.948, 0.407], [9.918, 0.739, 0.398], [7.263, 0.194, 4.617], [9.617, 3.484, 8.812], [2.412, 9.629, 0.774], [8.409, 10.327, 8.102]]}}, "run_times": ["r²SCAN response to a field in our DFT code, 4 runs (99 to 104 atoms): 31 to 40 s each on one H100."]}